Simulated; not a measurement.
{"formula": "Hf3TaZn2", "space_group": "P4/mmm", "property": "plasma frequency and Fermi velocity", "method": {"name": "r²SCAN", "program": "The DFT code and BoltzTraP2 26.3.1", "known_error": "In our tests on 28 metals, its plasma frequencies missed the measured ones by 13% in the median and were mostly too high, most of all in the magnets Fe and FeSn, at 1.7 and 2.6 times the measured."}, "notes": ["BoltzTraP2 interpolated the bands from 180 irreducible k-points. The sums over the Fermi surface are at 300 K, without spin–orbit coupling. The plasma frequency is Drude's, unscreened. All electrons are taken to have one mean free path λ, which isn't calculated. Correlations that make electrons heavier are left out."], "structure": {"cell": {"a": 3.261, "c": 10.52}, "sites": [["Hf", "1a", 0, 0, 0], ["Hf", "2g", 0, 0, 0.3235], ["Ta", "1d", 0.5, 0.5, 0.5], ["Zn", "2h", 0.5, 0.5, 0.16]], "relaxed_in": "r²SCAN", "starting_structure": "a calculated one from the Alexandria database"}, "values": {"plasma_frequency_eV": 4.14, "rms_fermi_velocity_1e5_m_per_s": 4.13, "resistivity_times_mean_free_path_1e-16_ohm_m2": 12.5, "lowest_plasma_frequency_eV": 1.64, "highest_plasma_frequency_eV": 4.94, "resistivity_times_mean_free_path_along_best_axis_1e-16_ohm_m2": 8.98, "resistivity_times_mean_free_path_along_worst_axis_1e-16_ohm_m2": 58.6}, "ground_state": {"method": "r²SCAN", "program": "dft", "energy_above_hull_meV_per_atom": 59, "magnetic_order": "none"}, "notes_on_the_results": {"notes": ["The plasma frequency is 4.94 eV in the ab plane and 1.64 along c, with a root mean square of 4.14. On their own k-mesh, these sums have 0.72 states per eV and atom at the Fermi level.", "The resistivity times λ is 8.98 × 10⁻¹⁶ Ω m² in the ab plane and 58.6 along c, with a harmonic mean of 12.5."]}, "run_times": {"this_property": ["r²SCAN single point with band energies, 2 runs (6 atoms, 392 k-points): 14 s (bands at 72 k-points) and 19 s (bands at 180 k-points) on 4 vCPUs (AMD EPYC).", "r²SCAN single point with band energies (6 atoms, 392 k-points, bands at 320 k-points): 13 s on 16 vCPUs (AMD EPYC).", "BoltzTraP2, band interpolation and Boltzmann transport, 2 runs (6 atoms, 6 bands): 6 s (180 irreducible k-points) and 7 s (72 irreducible k-points) on 4 vCPUs (AMD EPYC).", "Together these used 6.5 vCPU-minutes."]}}